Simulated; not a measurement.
{"formula": "Hf2ZrPd4Si4", "space_group": "Immm", "property": "electric field gradients and quadrupole couplings", "method": {"name": "r²SCAN", "program": "our DFT code", "known_error": "In our tests on 74 crystals, 83 quadrupole couplings of various elements lay typically 10% from the measured ones, and within 25% four times in five, though small ones can be far off."}, "notes": ["The gradients are for atoms at rest. Vzz is the tensor's principal value of largest size. A coupling is the size of eQVzz/h, for the isotope's tabulated quadrupole moment Q (Stone, IAEA, INDC(NDS)-0833, 2021). A site's number counts its element's sites in the structure's order.", "Spin–orbit coupling is left out, which can move the gradients at and beside Hf. In our tests it moved some heavy elements' by next to nothing, and Bi's in Bi₂Se₃ by over half.", "The gradient at Pd is what is left of large parts that cancel. In our repeats of gradients over 0.3 × 10²¹ V/m² that passed our other checks, our DFT code's and VASP's sizes differed by over a quarter at 3 of 36 sites of Pd and 12 of 55 of Pt."], "caution": "Some of these results are doubtful; see the notes after them.", "values": {"sites": {"Hf": {"Vzz_1e21_V_per_m2": 9.72, "asymmetry": 0.98, "isotope": "177Hf", "quadrupole_coupling_size_MHz": 792, "highest_NQR_line_MHz": 152}, "Zr": {"Vzz_1e21_V_per_m2": -3.92, "asymmetry": 0.72, "isotope": "91Zr", "quadrupole_coupling_size_MHz": 16.7, "highest_NQR_line_MHz": 4.63}, "Pd": {"Vzz_1e21_V_per_m2": -2.71, "asymmetry": 0.27, "isotope": "105Pd", "quadrupole_coupling_size_MHz": 43.3, "highest_NQR_line_MHz": 12.8}, "Si1": {"Vzz_1e21_V_per_m2": 2.92, "asymmetry": 0.6}, "Si2": {"Vzz_1e21_V_per_m2": -1.58, "asymmetry": 0.55}}}, "structure": {"cell": {"a": 3.966, "b": 6.778, "c": 13.045}, "sites": [["Hf", "4i", 0, 0, 0.3785], ["Zr", "2b", 0, 0.5, 0.5], ["Pd", "8l", 0, 0.2039, 0.1738], ["Si", "4g", 0, 0.3158, 0], ["Si", "4j", 0.5, 0, 0.2147]], "relaxed_in": "r²SCAN", "starting_structure": "a calculated one from the Open Quantum Materials Database"}, "ground_state": {"method": "r²SCAN", "program": "our DFT code", "energy_above_hull_meV_per_atom": 11, "magnetic_order": "none"}, "notes_on_the_results": {"notes": ["At Zr, Pd, Si1 and Si2, a coarser mesh of k-points may change the gradient by up to a quarter, or by 0.04 × 10²¹ V/m² where it is small.", "Where the asymmetry is near 1, Vzz's sign and axis say little."]}, "run_times": {"this_property": ["Our DFT code, r²SCAN single point with electric field gradients (11 atoms, 1,080 k-points): 17 s on 16 vCPUs (AMD EPYC).", "Our DFT code, r²SCAN single point with electric field gradients (11 atoms, 540 k-points): 28 s on 4 vCPUs (AMD EPYC).", "Together these used 6.4 vCPU-minutes."]}}